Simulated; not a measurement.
{"formula": "K3VTe2Se2", "space_group": "Fmm2", "property": "orbital make-up of the electronic states", "method": {"name": "r²SCAN+rVV10, with Löwdin's projections of the states", "program": "our DFT code", "known_error": "In our tests on 61 crystals, our DFT code and VASP agreed within 0.05 eV on a centre and 1 point on a share nine times in ten, but another choice of orbitals often changes a share by 10 to 60% of itself, and typically moves a centre by 0.1 eV, or by 0.3 for an early metal's d and 0.7 for a metal's p."}, "notes": ["Our DFT code projects the states on free atoms' orbitals, made orthogonal by Löwdin's method, and our own script averages over energy, so counts and shares are approximate.", "A shell's centre is the mean energy of the middle 80% of its filled states, over all its element's atoms, and its marks are the means around their 10% and 90% points. Its count includes its share of the bonds, so a formally empty shell has one too.", "Energies are from the valence-band top, and states are counted down to −17 eV. A shell may have gaps between its marks, so its centre is a mean and needn't be a level. Weight in a distant band can pull a mark far out, and the centre too.", "The shares of the highest filled and the lowest empty state are means over any states that are degenerate with them. Those within 0.3 eV can differ, since a flatter band nearby can outweigh that state.", "The rest of the states lies in shells that aren't named, such as most elements' outer s, or in no orbital, as between the atoms. Most metals' empty p shells aren't projected on, so their neighbours' counts and shares take in part of that weight.", "These states are calculated without spin–orbit coupling, which would split Se 4p and Te 5p.", "The remaining notes are on the crystal's structure and ground state.", "Without spin–orbit coupling, a narrow gap in r²SCAN+rVV10 of a compound of Sb, Te, Hg or Tl can be too wide as well as too narrow."], "values": {"filled_shells": {"K 3p": {"electrons_per_atom": 6.0, "centre_eV": -13.66, "lower_mark_eV": -13.9, "upper_mark_eV": -13.5}, "V 3d": {"electrons_per_atom": 3.7, "centre_eV": -2.03, "lower_mark_eV": -3.6, "upper_mark_eV": -1.3}, "Te 5s": {"electrons_per_atom": 1.8, "centre_eV": -9.94, "lower_mark_eV": -10.1, "upper_mark_eV": -9.7}, "Te 5p": {"electrons_per_atom": 4.8, "centre_eV": -1.38, "lower_mark_eV": -2.5, "upper_mark_eV": -0.5}, "Se 4p": {"electrons_per_atom": 4.7, "centre_eV": -1.93, "lower_mark_eV": -2.8, "upper_mark_eV": -0.6}}, "shares_within_0.3_eV_of_the_valence_band_top_percent": {"Te 5p": 74, "Se 4p": 22, "V 3d": 2, "the rest": 2}, "shares_within_0.3_eV_of_the_conduction_band_bottom_percent": {"V 3d": 72, "Se 4p": 11, "Te 5p": 8, "the rest": 9}, "shares_of_the_highest_filled_state_percent": {"Te 5p": 82, "Se 4p": 17, "the rest": 1}, "shares_of_the_lowest_empty_state_percent": {"V 3d": 77, "Se 4p": 6, "Te 5p": 4, "the rest": 13}}, "structure": {"cell": {"a": 10.63, "b": 12.213, "c": 8.358}, "sites": [["K", "4a", 0, 0, 0], ["K", "8b", 0.25, 0.25, 0.0908], ["V", "4a", 0, 0, 0.5177], ["Te", "8c", 0, 0.172, 0.3466], ["Se", "8d", 0.1732, 0, 0.6734]], "relaxed_in": "r²SCAN+rVV10", "starting_structure": "a calculated one from the Open Quantum Materials Database"}, "ground_state": {"method": "r²SCAN+rVV10", "program": "our DFT code", "energy_above_hull_meV_per_atom": 50, "magnetic_order": "none"}, "notes_on_the_results": {"notes": ["The highest energy at which K 3p holds most of the states is −13.47 eV, and the next band begins 1.15 eV above that."]}, "run_times": {"this_property": ["Our DFT code, r²SCAN+rVV10 single point with density of states (8 atoms, 5×5×5 k-mesh, 10×10×10 k-mesh for the density of states): 48 s on 16 vCPUs (Intel Xeon)."]}}